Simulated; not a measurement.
{"title": "The residual resistivity of amorphous Ta45Al30N25", "composition, at.%": {"Ta": 45.0, "Al": 30.0, "N": 25.0}, "series": ["The residual resistivity of amorphous Ta–Al–N with Ta:Al about 3:2", "The residual resistivity of amorphous Ta–Al–N with about 25 at.% N"], "method": "The Kubo–Greenwood formula, summed by our own script on the levels and velocities of plane-wave PAW DFT in VASP 6.6.1, in r²SCAN, PBEsol and LDA, all on structures that PBEsol relaxed at 520 eV on 2×2×2 k-points. Each method has one self-consistent run on each cell, on 8 other inequivalent k-points, at 400 eV, with a Gaussian smearing of 0.1 eV and the PBE PAW datasets N, Al and Ta. The runs have no spin, and no moments were tried. A periodic cell conducts perfectly by itself, so each one's conductivity, as a mean over directions, was summed with an added scattering rate η of 0.1 to 0.5 eV (a Lorentzian's half width), and fitted to 1/(ρ + aη) + cη. The result is the cells' mean ρ, and the extrapolation is our own. The atoms are at rest, so it leaves out phonons, as well as grain boundaries, surfaces, spin–orbit coupling and localisation beyond the cell.", "structures found by": "Three glasses of 140 atoms in a cube were quenched on the learned potential PET-MAD-XS, which has no spin, with every mass set to 40 u. Each random packing was held at 4200 K for 4 ps, cooled to 1260 K at a fixed volume, in 20 ps, and then further at zero pressure. The learned potential PET-MAD relaxed its atoms, and PBEsol then relaxed those and its volume. That is a far faster quench than any real one, and a deposited film may be less dense, differently ordered, partly crystalline or of several phases.", "our tests": "We haven't tested the size of the glass's cell, or the speed of its quench.", "lab check": "This method missed its lab check on glasses. r²SCAN (or PBEsol, for one with moments) was off by a factor of 1.5 on average, where our limit for passing is 1.35, against the measured resistivities of 14 amorphous alloys of transition metals with Si, Al or N. It was too low for 12 of them, and sevenfold too low for the richest in Si. It also put two of Ti with Si in the wrong order, among three pairs that differ only in composition. All were of two elements, only one had N, and none had Cu, Ru, Rh, Ir, B, C, O or two transition metals.", "results": {"r²SCAN": {"the residual resistivity, in µΩ·cm": 234, "the same from each cell alone, µΩ·cm": [238, 230, 234], "the same from η of 0.2 to 0.6 eV, µΩ·cm": 232, "states at the Fermi level, per eV and atom": 0.39}, "PBEsol": {"the residual resistivity, in µΩ·cm": 218, "the same from each cell alone, µΩ·cm": [220, 215, 220], "the same from η of 0.2 to 0.6 eV, µΩ·cm": 217, "states at the Fermi level, per eV and atom": 0.43}, "LDA": {"the residual resistivity, in µΩ·cm": 216, "the same from each cell alone, µΩ·cm": [218, 213, 219], "the same from η of 0.2 to 0.6 eV, µΩ·cm": 215, "states at the Fermi level, per eV and atom": 0.44}}, "the methods' range, as % of their mean": 8, "each element's rough share of the states at the Fermi level within the atoms' spheres, in r²SCAN, %": {"Ta": 88, "Al": 5, "N": 6}, "the relaxed cells, in PBEsol": {"density, g/cm³": 10.8, "shortest and typical distance from an atom of the first element to the nearest of the second, Å": {"N–N": [2.44, 2.79], "N–Al": [1.86, 2.07], "N–Ta": [1.96, 2.07], "Al–Al": [2.47, 2.64], "Al–Ta": [2.57, 2.72], "Ta–Ta": [2.66, 2.83]}}, "the first cell": {"vectors, Å": [[12.612, 0.0, 0.0], [0.0, 12.612, 0.0], [0.0, 0.0, 12.612]], "atoms, Å": [["N", 1.87, 8.7, 3.58], ["N", 8.72, 11.35, 0.47], ["N", 7.57, 7.73, 0.63], ["N", 7.93, 1.4, 9.44], ["N", 0.42, 5.75, 4.77], ["N", 5.76, 11.98, 8.29], ["N", 4.7, 4.51, 1.78], ["N", 7.96, 6.52, 6.43], ["N", 8.92, 0.9, 6.89], ["N", 1.77, 0.34, 11.65], ["N", 5.78, 3.0, 10.97], ["N", 2.31, 10.07, 8.52], ["N", 0.27, 1.87, 3.39], ["N", 12.55, 7.06, 0.52], ["N", 9.83, 3.53, 10.79], ["N", 8.33, 11.18, 6.22], ["N", 5.52, 3.9, 4.79], ["N", 4.27, 5.2, 9.42], ["N", 7.9, 4.51, 7.99], ["N", 5.59, 10.55, 2.8], ["N", 1.96, 0.37, 8.74], ["N", 3.26, 6.18, 4.01], ["N", 1.77, 2.21, 1.21], ["N", 6.36, 5.84, 11.38], ["N", 12.11, 2.8, 5.66], ["N", 4.36, 9.44, 4.99], ["N", 10.92, 0.85, 9.59], ["N", 9.47, 3.59, 4.41], ["N", 4.81, 8.2, 8.52], ["N", 12.26, 11.2, 5.85], ["N", 9.73, 5.86, 1.15], ["N", 0.27, 8.26, 5.94], ["N", 5.69, 11.87, 5.24], ["N", 7.28, 8.91, 5.5], ["N", 5.92, 6.96, 3.11], ["Al", 0.9, 10.26, 10.12], ["Al", 11.4, 2.74, 10.05], ["Al", 2.47, 10.1, 0.09], ["Al", 11.51, 11.08, 4.04], ["Al", 10.32, 7.33, 10.95], ["Al", 3.82, 11.29, 5.56], ["Al", 6.06, 9.32, 11.53], ["Al", 7.88, 7.59, 9.73], ["Al", 11.39, 8.89, 8.99], ["Al", 2.95, 6.36, 12.11], ["Al", 1.63, 5.22, 7.42], ["Al", 11.31, 1.33, 12.51], ["Al", 11.56, 8.67, 0.59], ["Al", 10.01, 2.51, 2.51], ["Al", 2.51, 0.84, 6.55], ["Al", 6.15, 10.15, 4.65], ["Al", 4.83, 2.52, 2.11], ["Al", 4.48, 2.25, 4.84], ["Al", 2.27, 12.19, 3.64], ["Al", 3.02, 0.98, 10.33], ["Al", 1.47, 2.36, 8.62], ["Al", 7.22, 1.25, 2.65], ["Al", 10.96, 10.3, 11.23], ["Al", 4.22, 8.38, 0.37], ["Al", 9.34, 0.47, 10.5], ["Al", 9.48, 7.28, 7.49], ["Al", 4.56, 11.57, 10.94], ["Al", 0.9, 4.42, 10.13], ["Al", 10.14, 7.06, 4.57], ["Al", 7.75, 3.35, 1.19], ["Al", 8.66, 10.28, 9.9], ["Al", 12.06, 6.29, 9.13], ["Al", 0.5, 5.26, 12.6], ["Al", 4.49, 3.19, 7.76], ["Al", 2.38, 6.44, 9.62], ["Al", 10.78, 11.47, 8.8], ["Al", 9.62, 0.1, 3.45], ["Al", 11.63, 1.21, 7.83], ["Al", 8.45, 9.64, 7.25], ["Al", 11.57, 6.08, 1.96], ["Al", 1.38, 3.16, 5.84], ["Al", 11.45, 8.74, 3.22], ["Ta", 3.69, 9.1, 7.0], ["Ta", 10.22, 4.09, 0.16], ["Ta", 2.88, 3.98, 0.9], ["Ta", 5.67, 4.34, 12.52], ["Ta", 3.56, 9.84, 2.95], ["Ta", 6.36, 8.6, 1.99], ["Ta", 8.64, 9.35, 12.44], ["Ta", 0.28, 11.63, 12.51], ["Ta", 7.55, 11.2, 2.22], ["Ta", 2.67, 0.25, 0.94], ["Ta", 7.95, 2.77, 11.07], ["Ta", 6.25, 4.92, 3.11], ["Ta", 1.19, 9.96, 5.1], ["Ta", 6.52, 7.8, 7.23], ["Ta", 4.98, 0.02, 3.35], ["Ta", 1.16, 8.4, 7.89], ["Ta", 11.54, 4.4, 4.42], ["Ta", 3.34, 9.01, 10.08], ["Ta", 9.04, 5.03, 3.0], ["Ta", 1.1, 2.36, 11.88], ["Ta", 5.4, 0.69, 6.75], ["Ta", 0.11, 0.75, 5.12], ["Ta", 5.99, 9.98, 8.95], ["Ta", 9.2, 7.72, 2.0], ["Ta", 0.25, 0.24, 10.1], ["Ta", 8.93, 9.85, 4.47], ["Ta", 4.17, 6.28, 7.6], ["Ta", 1.54, 7.75, 1.73], ["Ta", 0.74, 11.44, 7.62], ["Ta", 2.26, 2.24, 3.23], ["Ta", 4.09, 6.46, 2.16], ["Ta", 7.6, 0.17, 5.23], ["Ta", 12.58, 3.29, 1.85], ["Ta", 11.95, 6.42, 6.4], ["Ta", 7.53, 7.08, 4.44], ["Ta", 5.71, 1.35, 9.64], ["Ta", 7.41, 2.99, 4.75], ["Ta", 12.17, 0.35, 2.24], ["Ta", 7.2, 11.76, 11.69], ["Ta", 9.16, 4.81, 6.24], ["Ta", 8.19, 6.1, 12.2], ["Ta", 3.64, 4.67, 5.33], ["Ta", 1.9, 7.18, 5.28], ["Ta", 10.1, 2.06, 5.68], ["Ta", 8.83, 0.84, 0.61], ["Ta", 1.52, 5.24, 3.18], ["Ta", 0.58, 7.84, 11.14], ["Ta", 4.74, 7.43, 4.84], ["Ta", 10.29, 11.96, 6.26], ["Ta", 3.71, 3.61, 10.59], ["Ta", 9.48, 4.94, 9.37], ["Ta", 6.44, 4.65, 9.48], ["Ta", 11.69, 3.91, 7.53], ["Ta", 7.71, 2.45, 7.55], ["Ta", 10.44, 10.86, 1.51], ["Ta", 5.12, 7.01, 10.26], ["Ta", 11.17, 9.26, 6.32], ["Ta", 5.06, 11.08, 0.85], ["Ta", 0.8, 10.36, 2.3], ["Ta", 3.68, 11.68, 8.39], ["Ta", 6.4, 5.05, 6.39], ["Ta", 7.81, 12.28, 8.16], ["Ta", 5.88, 1.25, 0.02]]}, "run_times": ["melting and quenching, on the learned potential PET-MAD-XS, 3 runs (140 atoms): 1,377 to 1,435 s each on 4 vCPUs (AMD EPYC).", "relaxations with the learned potential PET-MAD, and not DFT, 3 runs (140 atoms): 37 to 63 s each on 4 vCPUs (AMD EPYC).", "PBEsol relaxation, in VASP, 8 runs (140 atoms): 221 to 1,825 s each on 32 vCPUs (AMD EPYC, Intel Xeon).", "r²SCAN single point with optical matrix elements, in VASP, 3 runs (140 atoms): 510 to 710 s each on 32 vCPUs (AMD EPYC, Intel Xeon).", "PBEsol single point with optical matrix elements, in VASP, 3 runs (140 atoms): 298 to 610 s each on 32 vCPUs (AMD EPYC).", "LDA single point with optical matrix elements, in VASP, 3 runs (140 atoms): 439 to 498 s each on 32 vCPUs (AMD EPYC)."]}